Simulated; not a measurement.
{"formula": "Rb2TcBr2Cl4", "space_group": "I4/mmm", "property": "relaxed structure and formation energy", "method": {"name": "r²SCAN+rVV10", "program": "dft"}, "notes": ["A learned potential took the relaxation's first steps, and DFT finished it. No distortion of lower symmetry was looked for, except any that an order of spins or orbitals brings, so the crystal may be unstable against one.", "The hull is built from a list of measured and predicted phases of these elements, in the same method. Most of those were relaxed by a learned potential and then loosely by DFT, which in a few left the potential's cell as it was.", "In our tests the cohesive energies of 22 transition metals missed by 0.4 eV per atom on average, and a compound carries its elements' errors in proportion.", "The density takes Tc's mass number as 98.", "The formation energy is relative to bcc Rb, hcp Tc, solid Br₂ and Cl₂ molecules.", "Our list of phases has no other structure of this formula, so none was compared.", "Technetium has no stable isotope, so this crystal is radioactive.", "Its gap is called direct or indirect in the zone of the magnetic cell, which is twice as large as the crystal's primitive cell and folds its bands.", "Without a U, the gap in r²SCAN+rVV10 of a compound with moments on an open d shell can be several times too narrow.", "r²SCAN+rVV10 can choose the wrong magnetic order, or give one to a crystal that really has none."], "structure": {"cell": {"a": 7.131, "c": 10.01}, "sites": [["Rb", "4d", 0, 0.5, 0.25], ["Tc", "2a", 0, 0, 0], ["Br", "4e", 0, 0, 0.2514], ["Cl", "8h", 0.2343, 0.2343, 0]], "relaxed_in": "r²SCAN+rVV10", "before_relaxation": {"source": "a calculated one from the Alexandria database", "space_group": "I4/mmm", "cell": {"a": 7.414, "c": 10.392}, "sites": [["Rb", "4d", 0, 0.5, 0.25], ["Tc", "2a", 0, 0, 0], ["Br", "4e", 0, 0, 0.2446], ["Cl", "8h", 0.2268, 0.2268, 0]]}}, "values": {"formation_energy_eV_per_atom": -1.602, "energy_above_hull_meV_per_atom": 4, "cohesive_energy_eV_per_atom": 3.44, "band_gap_eV": 2.04, "gap_is_direct": false, "least_direct_gap_eV": 2.08, "density_g_per_cm3": 3.72, "volume_Å3_per_atom": 28.28, "magnetic_order": "antiferromagnetic", "kind_of_order_is_decided_in_this_method": true, "net_moment_μB_per_formula_unit": 0.0, "dimensions_of_bonding": 3, "is_polar": false, "nearest_neighbours_Å": {"Tc–Cl": 2.36, "Tc–Br": 2.52, "Rb–Cl": 3.56}, "neighbours": {"Rb": "8 Cl at 3.56 Å and 4 Br at 3.57 Å [RbCl₈Br₄ cuboctahedron]", "Tc": "4 Cl at 2.36 Å and 2 Br at 2.52 Å [TcCl₄Br₂ octahedron]", "Br": "1 Tc at 2.52 Å and 4 Rb at 3.57 Å", "Cl": "1 Tc at 2.36 Å and 4 Rb at 3.56 Å"}, "lowest_mixture_of_other_formulas": [{"formula": "Rb2TcCl6", "space_group": "Fm-3m", "share_of_atoms": 0.667, "formation_energy_eV_per_atom": -1.752, "structure_is_from": "the Materials Project"}, {"formula": "Rb2TcBr6", "space_group": "Fm-3m", "share_of_atoms": 0.333, "formation_energy_eV_per_atom": -1.314, "structure_is_by_analogy": true}], "energy_above_that_mixture_meV_per_atom": 4}, "notes_on_the_results": {"on_the_method": {"known_error": "On compounds with a large volume per atom in our tests, it missed measured formation enthalpies by 0.06 eV per atom and volumes by 1.7% on average. Its competing phases and elements may have used any of our builds. Put on one zero, their energies agreed within 0.13 meV per atom in nine of ten, but about one magnetic run in fifty ended in another state."}}, "run_times": {"relaxation_and_ground_state": ["The learned potential PET-MAD, first guess at the structure, which DFT may not use (9 atoms): 13 s on 4 vCPUs (Intel Xeon).", "r²SCAN+rVV10 single point, 9 runs: from 6 s (9 atoms, 3×3×3 k-mesh, light settings) to 18 s (9 atoms, 144 k-points, spin-polarised) on 4 vCPUs (Intel Xeon), summing to 1.8 min.", "r²SCAN+rVV10 single point (18 atoms, 72 k-points, spin-polarised): 10 s on 16 vCPUs (Intel Xeon).", "r²SCAN+rVV10 relaxation (9 atoms, 75 k-points, spin-polarised, 5 steps): 6 s on 16 vCPUs (AMD EPYC).", "r²SCAN+rVV10 single point with band energies, 2 runs (18 atoms, 72 k-points, spin-polarised): 26 s (bands at 29 k-points) and 27 s (bands at 20 k-points) on 16 vCPUs (Intel Xeon).", "Together these used 26 vCPU-minutes."]}}